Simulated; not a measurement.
{"formula": "Rb2Zn2SnTe4", "space_group": "C2/m", "property": "orbital make-up of the electronic states", "method": {"name": "r²SCAN+rVV10, with Löwdin's projections of the states", "program": "our DFT code", "known_error": "In our tests on 61 crystals, our DFT code and VASP agreed within 0.05 eV on a centre and 1 point on a share nine times in ten, but another choice of orbitals often changes a share by 10 to 60% of itself, and typically moves a centre by 0.1 eV, or by 0.3 for an early metal's d and 0.7 for a metal's p."}, "notes": ["Our DFT code projects the states on free atoms' orbitals, made orthogonal by Löwdin's method, and our own script averages over energy, so counts and shares are approximate.", "A shell's centre is the mean energy of the middle 80% of its filled states, over all its element's atoms, and its marks are the means around their 10% and 90% points. Its count includes its share of the bonds, so a formally empty shell has one too.", "In our tests against measurement (in arXiv:1505.05245 and arXiv:2007.11150), r²SCAN put the d states of Zn and Cd 1.6 to 3.2 eV too high.", "Energies are from the valence-band top, and states are counted down to −17 eV. A shell may have gaps between its marks, so its centre is a mean and needn't be a level. Weight in a distant band can pull a mark far out, and the centre too.", "The shares of the highest filled and the lowest empty state are means over any states that are degenerate with them. Those within 0.3 eV can differ, since a flatter band nearby can outweigh that state.", "These states are calculated without spin–orbit coupling, which would split Rb 4p, Sn 5p and Te 5p.", "The remaining notes are on the crystal's structure and ground state.", "Without spin–orbit coupling, a narrow gap in r²SCAN+rVV10 of a compound of Sb, Te, Hg or Tl can be too wide as well as too narrow."], "caution": "Some of these results are doubtful; see the notes after them.", "values": {"filled_shells": {"Rb 4p": {"electrons_per_atom": 6.0, "centre_eV": -11.91, "lower_mark_eV": -12.2, "upper_mark_eV": -11.5}, "Zn 3d": {"electrons_per_atom": 10.0, "centre_eV": -7.48, "lower_mark_eV": -7.6, "upper_mark_eV": -7.3}, "Sn 5s": {"electrons_per_atom": 1.9, "centre_eV": -5.72, "lower_mark_eV": -9.1, "upper_mark_eV": -0.5}, "Sn 5p": {"electrons_per_atom": 1.9, "centre_eV": null, "lower_mark_eV": null, "upper_mark_eV": -1.8}, "Te 5s": {"electrons_per_atom": 1.8, "centre_eV": -11.16, "lower_mark_eV": -12.1, "upper_mark_eV": -8.1}, "Te 5p": {"electrons_per_atom": 4.9, "centre_eV": -2.48, "lower_mark_eV": -5.2, "upper_mark_eV": -1.0}}, "shares_within_0.3_eV_of_the_valence_band_top_percent": {"Te 5p": 72, "Sn 5s": 19, "Sn 5p": 1, "the rest": 8}, "shares_within_0.3_eV_of_the_conduction_band_bottom_percent": {"Sn 5p": 26, "Te 5p": 13, "Te 5s": 1, "the rest": 59}, "shares_of_the_highest_filled_state_percent": {"Te 5p": 72, "Sn 5s": 18, "the rest": 9}, "shares_of_the_lowest_empty_state_percent": {"Sn 5p": 22, "Te 5p": 11, "Te 5s": 1, "the rest": 66}}, "structure": {"cell": {"a": 16.76, "b": 4.458, "c": 8.583, "beta": 109.8}, "sites": [["Rb", "4i", 0.1297, 0, 0.5477], ["Zn", "4i", 0.3287, 0, 0.0254], ["Sn", "2a", 0, 0, 0], ["Te", "4i", 0.2037, 0, 0.1695], ["Te", "4i", 0.4789, 0, 0.2452]], "relaxed_in": "r²SCAN+rVV10", "starting_structure": "a calculated one from the Alexandria database"}, "ground_state": {"method": "r²SCAN+rVV10", "program": "our DFT code", "energy_above_hull_meV_per_atom": 20, "magnetic_order": "none"}, "notes_on_the_results": {"notes": ["Part of Sn 5p lies far down, among the s bands, which pull its lower mark down to −10.9 eV, and can pull its centre too, which comes out at −3.91 eV, so neither is given as a value.", "The highest energy at which Rb 4p holds most of the states is −11.58 eV, with no empty range between that and the next filled states.", "The rest of the states lies in shells that aren't named, such as most elements' outer s, or in no orbital, as between the atoms. At the conduction-band bottom it is so large that the named shells are a poor description. Most metals' empty p shells aren't projected on, so their neighbours' counts and shares take in part of that weight."]}, "run_times": {"this_property": ["Our DFT code, r²SCAN+rVV10 single point with density of states (9 atoms, 196 k-points, 1,183-point k-mesh for the density of states): 72 s on 16 vCPUs (Intel Xeon)."]}}